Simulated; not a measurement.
{"material": "amorphous SiO₂/largely crystalline HfO₂ with an oxide layer of 75% Ga and 25% Nd", "family": "dipole layers between amorphous silica and largely crystalline hafnia", "design": {"dopant": "Ga", "codopant": "Nd", "share": 25}, "added_cations_1e14_per_cm2": {"Ga": 5.44, "Nd": 1.81}, "method": "Learned potentials made this structure. NEP89 quenched the two films, and PET-MAD relaxed them, and then, with every mass set to 25 u, melted the middle of the stack at 5000 K, held it at 3200 K for 4.5 ps, cooled it to 1400 K in 9 ps and then to 100 K, and relaxed it. r²SCAN in our DFT code at 500 eV (PAW, Γ point, dipole correction) then relaxed it for up to 12 steps, towards 0.12 eV/Å. Atoms tagged 0 stayed where the potentials put them, and those tagged 2 moved as one body. The undoped stacks' and crystalline oxides' values were calculated beforehand in our DFT code, with the same PAW files. A threshold shift is the vacuum step of a blank, which is the same stack with a layer of HfO₂, less this stack's. The learned potential is poor for open 4f shells, so it melted La in place of Nd, and only the DFT relaxation tells the two apart. There Nd is trivalent, with its 4f electrons held in the core, so their levels are left out of the gap.", "check_against_measurements": "This method missed its check: for six elements, differences between mean shifts were 0.32 V off, where 0.25 was allowed and predicting no change gives 0.44. That supports a large change's direction, and not its size. The other quantities are unchecked. No measured shift was compared for Ga. No measured shift was compared for Nd.", "limits": "There is no silicon channel, gate metal or fixed charge, and the layer was put at the interface by hand. The potentials have no explicit long-range electrostatics. PET-MAD's energies favour large dipoles more than r²SCAN's do, so it probably exaggerates differences between layers. The slab's free faces can set its gap. The melt's height is fixed by an assumed volume for each oxide, which the added thickness mostly repeats.", "note": "This is one small glass. Its step scatters from glass to glass by 0.6 to 1.2 V, depending on the layer, so only the mean of many is a prediction. A state's shares are as our DFT code divides it among the atoms, and another division would give other shares.", "caution": "Some of these results are doubtful; see the notes after them.", "zero_of_the_shifts": "The blank only adds HfO₂ to HfO₂, which should shift nothing, yet its vacuum step lies 0.26 ± 0.05 V from that of the stack with no layer, for an unknown cause. So the zero of these shifts is unsure by about that much, and those from the blank were mostly more negative than the measured ones. This layer's mean shift is negative from the blank and positive from the stack with no layer, so the calculation doesn't show which way it moves a threshold.", "threshold_shift_of_all_cells_V": {"mean": -0.177, "standard_error": 0.075, "cells": 128, "mean_from_the_stack_with_no_layer": 0.088}, "r2SCAN": {"vacuum_step_hafnia_less_silica_eV": -1.061, "slab_gap_eV": 4.302, "highest_filled_state_shares": {"O": 0.95, "Si": 0.0, "Hf": 0.05, "Ga": 0.0, "Nd": 0.0}, "lowest_empty_state_shares": {"O": 0.58, "Si": 0.03, "Hf": 0.07, "Ga": 0.21, "Nd": 0.1}, "threshold_shift_V": 0.063, "largest_force_left_eV_per_angstrom": 0.079, "dopants": {"Ga": {"effective_coordination_number": 3.8, "oxygen_bond_angstrom": 1.849, "share_of_its_oxygens_on_Si": 0.07, "share_of_its_oxygens_on_Hf": 0.6}, "Nd": {"effective_coordination_number": 5.72, "oxygen_bond_angstrom": 2.409, "share_of_its_oxygens_on_Si": 0.25, "share_of_its_oxygens_on_Hf": 0.5}}, "Si_O_Si_bridges": 48, "oxygens_on_one_Si": 1, "O_O_bonds": 0}, "structure_from_the_learned_potentials": {"cell_angstrom": [10.5, 10.5, 29.0], "elements": "O O Si Si Si Si O Si O O O Si O O O O O O O O Si Si Si Si O O O O O O O Si O O O O O O Si O Si O O O Si Si Si Si O O Si Si Si O O O Si O O O O O O Si Si Si O O O O O O Hf O O O Hf O Hf O O Hf Hf O Hf O O O O Hf O Hf Hf O O O O O O O O O O O O O O O O Hf O O Hf Hf O Hf O O O O Hf Hf Hf O Hf Hf Hf Hf O O O O O O Hf O O O O Hf Hf O O Hf O Ga O O O O Ga O O O Ga Nd Ga Ga O O Ga O O Nd", "tags": "01000011111001110101001001000010001001101101101111101111101100010011000011211122222122212221112211222121211111121222211212121221121122211211212111111111111111111111", "positions_angstrom": [[1.488, 1.186, 7.035], [3.63, 1.515, 9.895], [5.208, 3.607, 6.379], [2.001, 6.512, 8.6], [0.108, 1.765, 7.729], [2.524, 10.424, 6.809], [0.202, 3.735, 11.148], [8.054, 0.973, 12.003], [3.508, 3.335, 11.793], [3.935, 0.679, 12.341], [7.043, 2.254, 12.21], [10.142, 4.735, 8.029], [2.964, 9.984, 8.328], [9.682, 8.916, 10.466], [4.738, 9.666, 10.341], [9.147, 4.258, 16.172], [0.076, 7.246, 5.235], [8.957, 7.874, 12.81], [6.92, 10.474, 6.247], [7.912, 10.236, 13.055], [5.449, 0.636, 6.581], [6.545, 5.991, 6.52], [4.198, 4.786, 11.641], [3.738, 6.014, 6.244], [5.057, 3.62, 7.995], [6.61, 3.816, 10.063], [7.717, 6.801, 5.765], [5.443, 2.107, 5.902], [2.614, 6.814, 5.411], [1.752, 9.341, 5.877], [2.302, 7.137, 10.044], [5.653, 4.68, 9.058], [9.348, 0.839, 7.22], [1.266, 7.563, 7.604], [7.245, 8.428, 11.084], [9.539, 5.99, 7.209], [3.376, 6.123, 7.829], [3.279, 8.576, 12.143], [9.509, 4.762, 10.802], [9.103, 8.836, 6.35], [4.442, 9.674, 11.946], [0.159, 1.733, 9.367], [10.342, 3.314, 7.249], [9.568, 1.533, 11.908], [6.873, 3.763, 11.658], [9.23, 7.217, 6.164], [3.183, 1.792, 11.428], [7.259, 8.675, 12.795], [4.512, 5.22, 10.1], [9.114, 4.447, 9.262], [0.236, 2.115, 10.96], [4.172, 0.146, 9.206], [2.457, 7.306, 11.643], [8.285, 4.578, 11.908], [9.885, 6.31, 10.848], [0.981, 7.639, 12.238], [9.991, 7.754, 11.573], [7.96, 9.428, 8.444], [1.605, 1.555, 11.575], [7.772, 0.396, 10.512], [6.523, 4.466, 5.953], [3.907, 4.44, 5.816], [3.986, 0.092, 6.062], [8.124, 9.375, 10.066], [1.427, 7.761, 5.987], [8.323, 10.082, 7.018], [5.665, 4.61, 12.385], [3.21, 5.951, 12.245], [5.176, 6.732, 6.054], [1.083, 5.178, 8.64], [6.45, 5.825, 8.171], [5.37, 0.556, 8.201], [7.504, 1.866, 19.637], [4.152, 5.885, 17.922], [7.554, 4.29, 21.942], [5.751, 8.227, 19.828], [5.776, 9.706, 18.396], [9.332, 5.684, 20.111], [7.555, 8.071, 23.321], [0.559, 6.824, 21.74], [4.054, 4.296, 21.952], [5.805, 5.406, 22.226], [4.053, 8.074, 23.327], [7.621, 5.762, 18.186], [5.805, 0.162, 22.234], [0.554, 4.295, 21.952], [9.304, 1.525, 23.714], [2.264, 2.994, 19.809], [2.303, 1.53, 23.721], [4.054, 2.826, 23.345], [5.805, 1.527, 23.712], [0.602, 7.063, 19.626], [7.566, 7.099, 19.652], [2.725, 7.214, 15.375], [2.305, 9.222, 23.758], [2.304, 3.974, 23.765], [9.259, 2.986, 19.845], [0.342, 4.815, 14.047], [9.301, 3.97, 23.763], [0.557, 9.549, 21.942], [4.047, 1.576, 21.759], [4.073, 8.504, 17.882], [2.303, 6.779, 23.705], [1.899, 4.473, 16.163], [7.553, 1.572, 21.756], [7.517, 0.538, 18.058], [0.503, 5.739, 18.144], [5.759, 5.703, 20.033], [0.606, 8.456, 17.964], [5.759, 4.531, 18.28], [7.372, 1.815, 15.266], [4.042, 6.825, 21.741], [9.268, 9.641, 18.449], [0.556, 8.072, 23.326], [5.806, 9.218, 23.753], [2.304, 0.168, 22.239], [7.554, 9.545, 21.935], [5.852, 0.47, 20.08], [5.638, 9.22, 12.878], [4.053, 9.549, 21.942], [2.395, 9.784, 18.404], [0.554, 2.825, 23.346], [4.058, 1.946, 19.635], [9.306, 6.775, 23.694], [0.53, 1.903, 19.645], [9.304, 5.406, 22.226], [2.304, 5.412, 22.23], [4.06, 7.082, 19.572], [4.044, 3.344, 18.075], [5.808, 3.972, 23.764], [9.268, 10.033, 16.31], [2.245, 0.467, 20.074], [5.803, 6.778, 23.692], [0.556, 1.577, 21.759], [7.554, 2.823, 23.342], [2.36, 5.689, 19.984], [9.271, 0.434, 20.054], [9.303, 9.215, 23.751], [9.389, 8.188, 19.868], [9.312, 4.482, 18.409], [9.306, 0.162, 22.235], [2.347, 8.252, 19.779], [7.553, 6.818, 21.738], [2.268, 4.422, 18.248], [0.393, 1.878, 15.084], [1.247, 8.206, 16.142], [6.948, 7.609, 14.087], [0.063, 7.095, 15.395], [7.517, 3.22, 18.001], [7.577, 8.532, 18.178], [0.366, 0.529, 16.182], [0.536, 0.536, 18.114], [1.874, 9.906, 16.204], [6.209, 4.77, 16.157], [7.42, 3.374, 16.107], [5.092, 7.473, 15.745], [7.513, 0.224, 16.064], [1.54, 5.858, 14.962], [4.061, 0.514, 18.209], [0.51, 3.226, 18.024], [0.333, 3.581, 15.524], [6.063, 9.571, 16.277], [5.817, 3.017, 19.821], [8.76, 6.081, 14.443]]}, "structure_after_r2SCAN": {"cell_angstrom": [10.5, 10.5, 29.0], "elements": "O O Si Si Si Si O Si O O O Si O O O O O O O O Si Si Si Si O O O O O O O Si O O O O O O Si O Si O O O Si Si Si Si O O Si Si Si O O O Si O O O O O O Si Si Si O O O O O O Hf O O O Hf O Hf O O Hf Hf O Hf O O O O Hf O Hf Hf O O O O O O O O O O O O O O O O Hf O O Hf Hf O Hf O O O O Hf Hf Hf O Hf Hf Hf Hf O O O O O O Hf O O O O Hf Hf O O Hf O Ga O O O O Ga O O O Ga Nd Ga Ga O O Ga O O Nd", "tags": "01000011111001110101001001000010001001101101101111101111101100010011000011211122222122212221112211222121211111121222211212121221121122211211212111111111111111111111", "positions_angstrom": [[1.488, 1.186, 7.035], [3.656, 1.52, 9.896], [5.208, 3.607, 6.379], [2.001, 6.512, 8.6], [0.108, 1.765, 7.729], [2.524, 10.424, 6.809], [0.259, 3.766, 11.124], [8.092, 1.074, 11.996], [3.489, 3.358, 11.782], [3.965, 0.706, 12.342], [7.01, 2.283, 12.137], [10.142, 4.735, 8.029], [2.964, 9.984, 8.328], [9.731, 8.947, 10.412], [4.804, 9.695, 10.326], [9.776, 4.432, 15.68], [0.076, 7.246, 5.235], [9.038, 7.992, 12.763], [6.92, 10.474, 6.247], [7.988, 10.311, 13.081], [5.449, 0.636, 6.581], [6.545, 5.991, 6.52], [4.199, 4.799, 11.623], [3.738, 6.014, 6.244], [5.057, 3.62, 7.995], [6.629, 3.842, 10.043], [7.717, 6.801, 5.765], [5.443, 2.107, 5.902], [2.614, 6.814, 5.411], [1.752, 9.341, 5.877], [2.348, 7.176, 10.005], [5.653, 4.68, 9.058], [9.348, 0.839, 7.22], [1.266, 7.563, 7.604], [7.284, 8.48, 11.05], [9.539, 5.99, 7.209], [3.376, 6.123, 7.829], [3.401, 8.583, 12.099], [9.554, 4.802, 10.819], [9.103, 8.836, 6.35], [4.509, 9.73, 11.918], [0.152, 1.738, 9.359], [10.342, 3.314, 7.249], [9.602, 1.602, 11.899], [6.893, 3.817, 11.637], [9.23, 7.217, 6.164], [3.199, 1.811, 11.424], [7.378, 8.708, 12.72], [4.496, 5.218, 10.078], [9.137, 4.478, 9.28], [0.271, 2.151, 10.937], [4.172, 0.146, 9.206], [2.524, 7.358, 11.589], [8.315, 4.59, 11.882], [9.937, 6.354, 10.832], [1.068, 7.79, 12.158], [10.065, 7.8, 11.534], [7.96, 9.428, 8.444], [1.627, 1.534, 11.521], [7.832, 0.422, 10.531], [6.523, 4.466, 5.953], [3.907, 4.44, 5.816], [3.986, 0.092, 6.062], [8.182, 9.417, 10.044], [1.427, 7.761, 5.987], [8.323, 10.082, 7.018], [5.665, 4.638, 12.346], [3.226, 5.99, 12.208], [5.176, 6.732, 6.054], [1.083, 5.178, 8.64], [6.45, 5.825, 8.171], [5.37, 0.556, 8.201], [8.131, 2.305, 19.017], [4.925, 6.464, 17.152], [8.189, 4.775, 21.292], [6.391, 8.699, 19.162], [6.428, 10.201, 17.756], [9.915, 6.159, 19.464], [8.19, 8.556, 22.671], [1.194, 7.31, 21.089], [4.689, 4.781, 21.301], [6.44, 5.892, 21.575], [4.687, 8.559, 22.676], [8.353, 6.272, 17.364], [6.44, 0.648, 21.583], [1.189, 4.78, 21.301], [9.939, 2.01, 23.063], [2.9, 3.476, 19.167], [2.938, 2.015, 23.071], [4.689, 3.311, 22.695], [6.439, 2.012, 23.061], [1.224, 7.553, 18.999], [8.2, 7.542, 18.96], [2.91, 7.695, 14.836], [2.939, 9.708, 23.108], [2.939, 4.46, 23.114], [9.896, 3.448, 19.272], [0.503, 5.341, 13.555], [9.936, 4.456, 23.113], [1.192, 10.034, 21.291], [4.682, 2.062, 21.108], [4.655, 9.038, 17.302], [2.938, 7.265, 23.054], [2.366, 4.91, 15.483], [8.188, 2.058, 21.106], [8.179, 0.989, 17.426], [1.118, 6.207, 17.534], [6.446, 6.169, 19.327], [1.19, 8.976, 17.429], [6.383, 4.971, 17.56], [8.223, 2.054, 14.592], [4.677, 7.31, 21.09], [9.869, 10.123, 17.841], [1.191, 8.558, 22.676], [6.441, 9.703, 23.103], [2.939, 0.653, 21.588], [8.189, 10.03, 21.284], [6.484, 0.952, 19.441], [5.718, 9.303, 12.869], [4.688, 10.035, 21.291], [3.005, 10.266, 17.785], [1.189, 3.31, 22.695], [4.682, 2.449, 18.982], [9.94, 7.26, 23.043], [1.163, 2.364, 19.029], [9.939, 5.891, 21.575], [2.939, 5.898, 21.58], [4.708, 7.552, 18.901], [4.644, 3.873, 17.4], [6.442, 4.457, 23.114], [9.97, 10.393, 15.658], [2.849, 0.944, 19.435], [6.437, 7.263, 23.041], [1.191, 2.062, 21.108], [8.189, 3.308, 22.691], [3.037, 6.162, 19.285], [9.916, 0.91, 19.432], [9.938, 9.701, 23.101], [9.987, 8.661, 19.255], [9.958, 4.891, 17.823], [9.941, 0.647, 21.584], [2.979, 8.722, 19.151], [8.188, 7.304, 21.087], [2.829, 4.867, 17.574], [1.126, 2.273, 14.356], [1.521, 8.746, 15.578], [7.035, 7.656, 13.954], [0.298, 7.535, 15.117], [8.161, 3.657, 17.458], [8.217, 8.988, 17.515], [1.009, 1.015, 15.551], [1.132, 1.045, 17.455], [2.462, 10.325, 15.602], [6.955, 4.907, 15.514], [8.114, 3.492, 15.582], [5.148, 8.173, 15.18], [8.174, 0.377, 15.209], [1.707, 6.358, 14.494], [4.674, 1.018, 17.571], [1.142, 3.685, 17.45], [0.862, 3.961, 14.757], [6.621, 10.031, 15.684], [6.421, 3.493, 19.145], [8.882, 6.42, 14.667]]}, "notes_on_the_results": {"known_limit": "Where our DFT code holds a lanthanide's 4f shell in the core, it uses pslibrary's PAW files with an added f projector. That projector was set by agreement with VASP, so a repeat in VASP isn't wholly independent. "}, "run_times": ["melt and quench of 2 cells with the learned potential PET-MAD, 64 runs (164 atoms): 2,640 to 5,559 s each on 4 vCPUs (AMD EPYC, Intel Xeon).", "r²SCAN relaxation in our DFT code, 128 runs (164 atoms): 117 to 1,167 s each on 16 vCPUs (AMD EPYC, Intel Xeon).", "HSE06 single point in our DFT code, 4 runs (164 atoms): 481 to 775 s each on 16 vCPUs (AMD EPYC, Intel Xeon)."]}